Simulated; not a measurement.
{"formula": "Mn3FeSi4", "space_group": "R3", "property": "plasma frequency and Fermi velocity", "method": {"name": "r²SCAN", "program": "The DFT code and BoltzTraP2 26.3.1", "known_error": "In our tests on 28 metals, its plasma frequencies missed the measured ones by 13% in the median and were mostly too high, most of all in the magnets Fe and FeSn, at 1.7 and 2.6 times the measured."}, "notes": ["BoltzTraP2 interpolated the bands from 1136 irreducible k-points. The sums over the Fermi surface are at 300 K, without spin–orbit coupling. The plasma frequency is Drude's, unscreened. All electrons are taken to have one mean free path λ, which isn't calculated. Correlations that make electrons heavier are left out.", "These are the figures of the magnetic order that is given, and can change much with that order.", "The remaining notes are on the crystal's structure and ground state.", "r²SCAN puts the magnetic metals Cr, Fe and Co too low in energy beside many of their compounds, so one that has been made can seem unstable, most of all where that element is among its competing phases.", "r²SCAN can give a metal moments that are too large, or that the real one lacks, and can choose the wrong order."], "structure": {"cell": {"a": 6.421, "c": 7.794}, "sites": [["Mn", "9b", 0.0199, 0.7624, 0], ["Fe", "3a", 0, 0, 0.5158], ["Si", "3a", 0, 0, 0.2274], ["Si", "9b", 0.106, 0.3984, 0.4295]], "relaxed_in": "r²SCAN", "starting_structure": "a calculated one from the Open Quantum Materials Database"}, "values": {"plasma_frequency_eV": 1.89, "rms_fermi_velocity_1e5_m_per_s": 2.39, "resistivity_times_mean_free_path_1e-16_ohm_m2": 35.3, "lowest_plasma_frequency_eV": 1.88, "highest_plasma_frequency_eV": 1.91, "resistivity_times_mean_free_path_along_best_axis_1e-16_ohm_m2": 32.9, "resistivity_times_mean_free_path_along_worst_axis_1e-16_ohm_m2": 36.6, "spin_polarisation_of_current_percent": -6}, "ground_state": {"method": "r²SCAN", "program": "dft", "energy_above_hull_meV_per_atom": 21, "magnetic_order": "ferromagnetic"}, "notes_on_the_results": {"notes": ["The plasma frequency is 1.88 eV in the ab plane and 1.91 along c, with a root mean square of 1.89.", "The resistivity times λ is 36.6 × 10⁻¹⁶ Ω m² in the ab plane and 32.9 along c, with a harmonic mean of 35.3.", "The mean plasma frequency is 1.30 eV for the majority spin and 1.37 eV for the minority spin, which add in squares. In these sums the two spins have 0.07 and 0.21 states per eV and atom, with root-mean-square velocities of 3.30 and 2.00 × 10⁵ m/s. With one relaxation time, the current's spin polarisation is 6%, in favour of the minority spin."]}, "run_times": {"this_property": ["r²SCAN single point with band energies, 6 runs (8 atoms, 1,024 k-points, spin-polarised): from 20 s (bands at 148 k-points) to 51 s (bands at 568 k-points) on 16 vCPUs (AMD EPYC), summing to 3.1 min.", "BoltzTraP2, band interpolation and Boltzmann transport, 3 runs (8 atoms, 10 bands): from 5 s (148 irreducible k-points) to 10 s (1,136 irreducible k-points) on 4 vCPUs (AMD EPYC), summing to 20 s.", "Together these used 51 vCPU-minutes."]}}